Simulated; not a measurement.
{"formula": "Hg3SiS2F6", "space_group": "P-3m1", "property": "dielectric response", "method": {"name": "r²SCAN perturbation theory for the field, and r²SCAN+rVV10 finite displacements for the vibrations, at 0 K", "program": "dft", "known_error": "In our tests against measurements, in r²SCAN, electronic permittivities of main-group and closed-shell compounds were typically 4% too high (65 crystals)."}, "notes": ["The indices and the reflectance, at normal incidence, hold well below the gap and above the vibrations, and the polarisability is by Clausius and Mossotti's relation. A single permittivity is a mean over directions, and the single index and the reflectance follow from the mean electronic permittivity. The principal indices are listed lowest first, and the birefringence is their spread.", "Tensors have x along a and y in the plane of a and b, and a Born tensor is that of the atom at its site's listed position, with a row for each direction of the field.", "The listed frequencies are harmonic, at Γ and transverse, with each degenerate set given once, and a negative one is imaginary. Stability away from Γ wasn't calculated.", "The values leave out spin–orbit coupling.", "The remaining notes are on the crystal's structure and ground state.", "The gap of a halide in r²SCAN+rVV10 is typically 25 to 35% too narrow, by our tests."], "caution": "The crystal's structure or ground state is in some doubt; see the notes after the results.", "structure": {"cell": {"a": 7.291, "c": 4.421}, "sites": [["Hg", "3e", 0.5, 0, 0], ["Si", "1b", 0, 0, 0.5], ["S", "2d", "1/3", "2/3", 0.241], ["F", "6i", 0.1104, 0.8896, 0.282]], "relaxed_in": "r²SCAN+rVV10", "starting_structure": "a calculated one from the Materials Project"}, "values": {"static_permittivity": null, "electronic_permittivity": 3.81, "ionic_permittivity": null, "refractive_index": 1.95, "principal_refractive_indices": [1.728, 2.055, 2.055], "birefringence": 0.327, "reflectance_below_the_gap": 0.104, "electronic_polarisability_Å3_per_formula_unit": 23.5, "static_permittivity_tensor": null, "electronic_permittivity_tensor": [[4.22, 0, 0], [0, 4.22, 0], [0, 0, 2.99]], "born_charges_e": [{"site": "Hg", "mean": 1.54, "tensor": [[1.3, 0, 0], [0, 2.36, -0.74], [0, -0.27, 0.96]]}, {"site": "Si", "mean": 4.55, "tensor": [[4.7, 0, 0], [0, 4.7, 0], [0, 0, 4.26]]}, {"site": "S", "mean": -0.6, "tensor": [[-0.7, 0, 0], [0, -0.7, 0], [0, 0, -0.41]]}, {"site": "F", "mean": -1.33, "tensor": [[-1.69, 0.39, 0.48], [0.39, -1.24, -0.28], [0.48, -0.28, -1.05]]}], "infrared_active_frequencies_cm-1": [7, 45, 70, 107, 123, 262, 323, 388, 449, 477, 674, 709], "permittivity_that_each_adds": null, "other_optical_frequencies_cm-1": [-33, 13, 91, 242, 266, 339, 384, 395, 468, 666], "highest_polar_longitudinal_frequency_cm-1": 763}, "ground_state": {"method": "r²SCAN+rVV10", "program": "dft", "energy_above_hull_meV_per_atom": 53, "magnetic_order": "none"}, "notes_on_the_results": {"notes": ["The static permittivity is too unsure to count as a result. A vibration at Γ is imaginary, at 33i cm⁻¹, so in r²SCAN+rVV10 the crystal would distort, unless zero-point motion or heat holds it. The ions' response holds only at a minimum. Moving the atoms along the vibration at 33i cm⁻¹ would lower the space group to P-3. As calculated, the static permittivity would be 11.9 in the plane of a and b and 258 along c, with a mean of 94.1.", "The lowest optical vibration's kinetic energy is 100% F, and the highest one's 62% Si and 38% F.", "The structure's symmetry forbids piezoelectricity.", "The remaining notes are on the crystal's structure and ground state.", "The crystal lies 53 meV per atom above another structure of this formula, one from Alexandria in space group C2/m."]}, "run_times": {"this_property": ["r²SCAN+rVV10 finite-difference Γ-point phonons with their ground state (12 atoms, 60 k-points): 39 s on 16 vCPUs (AMD EPYC).", "r²SCAN DFPT permittivity and Born charges with their ground state (12 atoms, 60 k-points, further k-points of its own for the field's response): 15 s on 16 vCPUs (AMD EPYC).", "Together these used 14 vCPU-minutes."]}}